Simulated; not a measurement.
{"formula": "CaGe2O5", "space_group": "C2/c", "property": "point defect", "of": {"defect": "Al on Ge's site", "site": ["Ge", "4a", 0, 0, 0]}, "method": {"name": "HSE06 supercell at one k-point, with the atoms held where r²SCAN left them after a search in PBEsol, and corrected for its size", "program": "VASP 6.6.1, with our DFT code for the band gap and the permittivities, and pydefect 0.10.1 for the correction", "known_error": "Only two deep acceptors' levels were checked, which were 0.06 and 0.13 eV deeper than measured; it binds localised holes less deeply than our study in r²SCAN, by up to 2 eV in the widest gaps."}, "notes": ["Only the nearest neighbours are listed, so longer bonds may be left out.", "The remaining notes are on the crystal's structure and ground state.", "A measured crystal that otherwise matches it is reported with a distortion to a lower symmetry, which the calculated one lacks.", "The gap in r²SCAN is typically 20 to 30% too narrow, by our tests."], "caution": "Some of these results are doubtful; see the notes after them.", "values": {"host_band_gap_eV": 4.63, "stable_charges": [0, -1], "further_charges_may_be_stable": true, "transition_levels": [{"charges": "0/-1", "above_valence_band_eV": 1.19, "below_conduction_band_eV": 3.44}]}, "structure": {"cell": {"a": 6.558, "b": 8.786, "c": 6.887, "beta": 113.21}, "sites": [["Ca", "4e", 0, 0.3291, 0.25], ["Ge", "4a", 0, 0, 0], ["Ge", "4e", 0, 0.685, 0.25], ["O", "4e", 0, 0.0689, 0.25], ["O", "8f", 0.1055, 0.202, 0.6017], ["O", "8f", 0.1934, 0.44, 0.9267]], "relaxed_in": "r²SCAN", "starting_structure": "a calculated one from the Materials Project"}, "ground_state": {"method": "r²SCAN", "program": "our DFT code", "energy_above_hull_meV_per_atom": 0, "magnetic_order": "none"}, "notes_on_the_results": {"notes": ["Charges from +3 to −1 were calculated, in a supercell of 80 atoms whose images lie 9.8 Å apart. There, at one mean-value k-point, away from Γ, VASP relaxed 16 defect structures with PBEsol, and then, with r²SCAN, the best at each charge that the defect held. A relaxation stops, often at its first step in the second functional, once it is predicted to gain under 4 meV more in the first or 8 meV in the second, and that gain is counted. One that runs out of steps may have up to 50 meV left. The size correction (after Kumagai and Oba) uses a static permittivity of 10.7 to 12.2 by axis. Of two sites it is on the one that is lowest at a charge of −1, by 0.07 eV in PBEsol. Its other charges were started only there, and on another site its levels may differ.", "VASP then ran HSE06 on three of the defect's structures and on the perfect cell, with the atoms held. Those are the states that were stable in r²SCAN or might become so, and the hybrid hasn't tested any other charge. The valence-band top is the perfect cell's highest level, moved by r²SCAN's step from its k-point to the true top, and the gap of 4.6 eV is HSE06's by our DFT code.", "As the Fermi level rises through the gap, the defect's charge goes from 0 to −1. (0/−1) lies 1.19 eV above the valence-band top and 3.44 eV below the conduction-band bottom. No positive state was found to be stable in the gap (but no starting structure put a second hole into the first one's distortion).", "Counting from the valence-band top, the study from r²SCAN's energies, in the same gap, has (0/−1) at 1.67 eV. That study's energy at a charge of 0 isn't plain r²SCAN's, whose self-interaction tends to spread a carrier. The trapped hole's energy is taken from its orbital, as calculated in the same structure without that carrier.", "At a charge of −1, it has 6 O at 1.82 to 1.95 Å, where Ge had 6 O at 1.82 to 1.94 Å. At a charge of 0, with one unpaired electron and 76% of the atoms' spin on one O, it has 6 O at 1.78 to 1.92 Å, where Ge had 6 O at 1.82 to 1.94 Å.", "With self-interaction taken out, the study in r²SCAN traps a hole 1.67 eV from the valence-band top, at a charge of 0. Methods can differ by half an eV or more on such a carrier, even on one structure.", "HSE06 often makes so wide a gap too narrow, by a few tenths of an eV or, in the widest, by over 2 eV, so levels may lie further from one edge or both than is given, and one just inside the true gap may be missed.", "Another form of this crystal is 2 meV per atom lower, so this one may be unstable to a distortion that this supercell can't hold."]}, "run_times": {"this_property": ["Our DFT code, r²SCAN single point (16 atoms, 48 k-points): 11 s on 4 vCPUs (Intel Xeon).", "Our DFT code, HSE06 single point with band energies (16 atoms, 30 k-points, bands at 1 k-point): 35 s on 16 vCPUs (Intel Xeon).", "Our DFT code, r²SCAN single point with band energies (16 atoms, 135 k-points, bands at 4 k-points): 22 s on 4 vCPUs (Intel Xeon).", "Our DFT code, r²SCAN DFPT Γ-point phonons, permittivity and Born charges with their ground state (16 atoms, 48 k-points, further k-points of its own for the field's response): 35 s on 16 vCPUs (AMD EPYC).", "pydefect, finite-size charge corrections, 24 runs: 2 to 5 s each on 4 vCPUs, summing to 69 s.", "Its runs, timed or not, include those on the perfect crystal, and the semilocal search for the defect's structures."]}}